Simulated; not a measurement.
{"formula": "RbTcO3", "space_group": "P-1", "property": "Bader charges", "method": {"name": "r²SCAN, with Bader's analysis of the density", "program": "our DFT code", "known_error": "In our tests on over 100 crystals, our DFT code's and VASP's mean charges of an element differed by 0.01 e in the median, and by about 0.3 e at most, in perchlorates, where our DFT code's match a calculation with all the electrons."}, "notes": ["Sites are numbered by element in the order of the structure's list, and are given only where an element's atoms differ by 0.05 e or more.", "A Bader charge is not an oxidation state: in a salt it's usually smaller, and in an alloy it also counts how the atoms share the space.", "Our own script averages the atoms' charges, and gives any maximum of the density on a bond between two like atoms of a non-metal or metalloid to those atoms.", "The remaining notes are on the crystal's structure and ground state.", "r²SCAN can choose the wrong magnetic order, or give one to a crystal that really has none."], "caution": "The crystal's structure or ground state is in some doubt; see the notes after the results.", "structure": {"cell": {"a": 5.121, "b": 6.24, "c": 6.718, "alpha": 114.88, "beta": 98.5, "gamma": 91.96}, "sites": [["Rb", "2i", 0.2455, 0.321, 0.1751], ["Tc", "2i", 0.2284, 0.9717, 0.5547], ["O", "2i", 0.01, 0.778, 0.2889], ["O", "2i", 0.2555, 0.8816, 0.7706], ["O", "2i", 0.4636, 0.2142, 0.5689]], "relaxed_in": "r²SCAN", "starting_structure": "a calculated one from the Alexandria database"}, "values": {"mean_charges_e": {"Rb": 0.9, "Tc": 2.09, "O": -1.0}, "charges_of_unlike_sites_e": {"O1": -0.99, "O2": -0.96, "O3": -1.05}, "mean_basin_volumes_Å3": {"Rb": 27.2, "Tc": 11.3, "O": 17.4}}, "ground_state": {"method": "r²SCAN", "program": "our DFT code", "energy_above_hull_meV_per_atom": 8, "magnetic_order": "antiferromagnetic"}, "notes_on_the_results": {"notes": ["The basins leave out 5% of the cell, where the density is under 0.001 electrons per bohr³.", "The remaining notes are on the crystal's structure and ground state.", "Learned potentials relaxed some other structures of this formula and put them higher, and DFT didn't calculate them, so one may still be lower.", "Without a U, the gap in r²SCAN of a compound with moments on an open d shell can be several times too narrow."]}, "run_times": {"this_property": ["Our DFT code, r²SCAN single point with Bader charges (10 atoms, 210 k-points, spin-polarised): 64 s on 16 vCPUs (Intel Xeon)."]}}